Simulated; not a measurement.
{"formula": "CrAsSe4", "space_group": "C2/m", "property": "phonon spectrum", "method": {"name": "harmonic phonons by finite displacements in r²SCAN+rVV10", "program": "The DFT code for the forces and phonopy 4.13 for the interpolation, with our own scripts for the force constants and sums", "known_error": "In our tests on crystals that r²SCAN makes magnetic metals, the highest optical frequency at Γ, without any longitudinal shift, was typically 4% from the measured one and at worst 19% (12 crystals), but it gave a stable ferromagnet (hcp Co) a large imaginary mode in two programs."}, "notes": ["The force constants are from frozen waves at 14 distinct wavevectors, on a superlattice that is at least 12 Å across. The softest waves were calculated again with more k-points.", "The electrons are smeared by 0.15 eV, which weakens any anomaly that comes from the Fermi surface.", "The sums over the modes are given whether or not the crystal survives to each temperature, and leave out anharmonicity, thermal expansion, the electrons' part and the spins' part.", "The k-points can move a metal's low modes far: in our tests a denser mesh raised one by half in one metal, and made a large imaginary one real in another.", "An instability that the Fermi surface causes between the calculated wavevectors could be missed, as could a weak one to a uniform strain.", "The Debye temperature is that of a Debye spectrum with the same mean frequency, and can lie far from the usual one, which rests on the sound waves.", "Wavevectors q are in the reciprocal axes of the conventional cell.", "The remaining notes are on the crystal's structure and ground state.", "Without a U, r²SCAN+rVV10 can turn an insulating sulfide or selenide with moments into a metal, as r²SCAN did GaV₄S₈ in our tests, though most such metals had no gap in HSE06 either.", "r²SCAN+rVV10 can give a metal moments that are too large, or that the real one lacks, and can choose the wrong order."], "caution": "Some of these results are doubtful; see the notes after them.", "values": {"has_imaginary_modes": false, "highest_frequency_cm-1": 283, "optical_frequencies_at_gamma_cm-1": [83, 88, 134, 135, 141, 141, 146, 156, 168, 178, 185, 186, 221, 270, 283], "frequencies_at_zone_boundary_cm-1": {"q = (1, 0, 0)": [25, 26, 40, 89, 95, 130, 138, 141, 143, 148, 156, 165, 175, 180, 193, 217, 270, 283], "q = (1, 0, 1/2)": [39, 48, 56, 72, 101, 111, 131, 143, 143, 158, 164, 165, 172, 194, 215, 218, 246, 258], "q = (0, 0, 1/2)": [45, 56, 62, 77, 106, 109, 136, 136, 143, 150, 163, 165, 176, 192, 211, 221, 250, 257], "q = (1/2, 1/2, 0)": [73, 93, 103, 107, 124, 137, 140, 143, 147, 159, 159, 166, 175, 193, 211, 233, 253, 256], "q = (1/2, 1/2, 1/2)": [75, 81, 102, 105, 119, 142, 145, 150, 152, 153, 156, 170, 171, 180, 198, 236, 276, 277]}, "dispersion_cm-1": {"(ζ, 0, 0)": {"ζ = 0": [0, 0, 0, 83, 88, 134, 135, 141, 141, 146, 156, 168, 178, 185, 186, 221, 270, 283], "ζ = 1/4*": [9, 9, 14, 84, 89, 133, 136, 140, 141, 146, 156, 167, 177, 184, 187, 220, 270, 283], "ζ = 1/2": [17, 17, 27, 86, 91, 131, 137, 141, 141, 147, 156, 167, 176, 182, 189, 219, 270, 283], "ζ = 3/4*": [23, 24, 37, 88, 94, 130, 138, 141, 142, 148, 156, 166, 175, 180, 192, 218, 270, 283], "ζ = 1": [25, 26, 40, 89, 95, 130, 138, 141, 143, 148, 156, 165, 175, 180, 193, 217, 270, 283]}, "(0, ζ, 0)": {"ζ = 0": [0, 0, 0, 83, 88, 134, 135, 141, 141, 146, 156, 168, 178, 185, 186, 221, 270, 283], "ζ = 1/4*": [37, 67, 67, 93, 123, 135, 143, 144, 150, 156, 157, 165, 171, 179, 181, 230, 252, 263], "ζ = 1/2": [73, 94, 103, 106, 124, 139, 141, 142, 146, 156, 163, 164, 176, 193, 211, 234, 252, 256], "ζ = 3/4*": [39, 66, 69, 86, 121, 137, 143, 150, 154, 155, 159, 166, 174, 175, 182, 235, 254, 262], "ζ = 1": [25, 26, 40, 89, 95, 130, 138, 141, 143, 148, 156, 165, 175, 180, 193, 217, 270, 283]}, "(0, 0, ζ)": {"ζ = 0": [0, 0, 0, 83, 88, 134, 135, 141, 141, 146, 156, 168, 178, 185, 186, 221, 270, 283], "ζ = 1/8*": [9, 21, 32, 83, 85, 133, 137, 137, 141, 150, 157, 166, 177, 185, 191, 219, 268, 280], "ζ = 1/4*": [20, 40, 62, 78, 82, 130, 133, 138, 141, 155, 158, 164, 176, 187, 202, 216, 263, 271], "ζ = 3/8*": [34, 55, 66, 79, 87, 121, 135, 138, 142, 153, 160, 165, 176, 190, 213, 214, 256, 261], "ζ = 1/2": [45, 56, 62, 77, 106, 109, 136, 136, 143, 150, 163, 165, 176, 192, 211, 221, 250, 257]}}, "density_of_states": {"bin_width_cm-1": 20, "percent_of_modes": [1, 3, 4, 6, 7, 6, 9, 21, 18, 6, 2, 5, 5, 6, 0]}, "mean_frequency_cm-1": 152, "mean_frequency_by_element_cm-1": {"Cr": 207, "As": 146, "Se": 140}, "debye_temperature_of_the_mean_frequency_K": 292, "widest_gap_cm-1": 0, "zero_point_energy_meV_per_atom": 28.3, "vibrational_free_energy_meV_per_atom": {"50 K": 28, "100 K": 23, "200 K": 2, "298 K": -30, "600 K": -172, "1000 K": -420}, "vibrational_entropy_J_per_K_mol_atoms": {"50 K": 4.3, "100 K": 12.9, "200 K": 26.8, "298 K": 36.0, "600 K": 53.0, "1000 K": 65.6}, "isochoric_heat_capacity_J_per_K_mol_atoms": {"50 K": 7.9, "100 K": 16.8, "200 K": 22.3, "298 K": 23.7, "600 K": 24.6, "1000 K": 24.8}, "isochoric_specific_heat_at_298_K_J_per_g_K": 0.321, "mean_on_site_force_constant_N_per_m": {"Cr": 148, "As": 109, "Se": 102}, "rms_displacement_along_one_axis_at_298_K_Å": null, "rms_displacement_along_one_axis_at_0_K_Å": null, "rms_displacement_by_axis_at_298_K_Å": null}, "structure": {"cell": {"a": 13.144, "b": 3.542, "c": 6.365, "beta": 117.61}, "sites": [["Cr", "2a", 0, 0, 0], ["As", "2d", 0, 0.5, 0.5], ["Se", "4i", 0.1265, 0, 0.8033], ["Se", "4i", 0.3791, 0, 0.7179]], "relaxed_in": "r²SCAN+rVV10", "starting_structure": "a calculated one from the Alexandria database"}, "ground_state": {"method": "r²SCAN+rVV10", "program": "dft", "energy_above_hull_meV_per_atom": 56, "magnetic_order": "ferromagnetic", "kind_of_order_is_decided_in_this_method": false}, "notes_on_the_results": {"notes": ["No mode is imaginary at the wavevectors that were calculated. Between them the interpolation dips to 13i cm⁻¹ in a few modes, which is probably its own error. Calculated directly at q = (1/6, 1/6, 1/6), where it gave 11i, the lowest mode is 19 cm⁻¹.", "The zone's boundary is listed only where a wave doubles the cell. The softest mode there has 67% of its kinetic energy on Se, 22% on As and 11% on Cr, and moves the atoms mostly along b. As moves furthest.", "The spectrum has no gap wider than 6 cm⁻¹.", "The displacements are unsettled and may be far off, and the sums at 50 to 200 K are less sure than the rest, since they rest on the longest waves, which the interpolation makes too soft.", "The forces are those of its calculated ferromagnetic order at 0 K.", "The dispersion's lines are in the reciprocal axes of the conventional cell, and run from Γ up to the wave that doubles the primitive cell. A point with * is interpolated, which is least sure for the lowest branches, and can make a real mode imaginary. Here the interpolation may well make the lowest modes too soft.", "The remaining notes are on the crystal's structure and ground state.", "The magnetic order is undecided, since the lowest states are too close to rank with confidence."]}, "run_times": {"this_property": ["r²SCAN+rVV10 single point, 136 runs (spin-polarised): from 23 s (6 atoms, 768 k-points) to 14 min (36 atoms, 140 k-points) on 16 vCPUs, summing to 9.8 h.", "phonopy, phonon spectrum and thermal properties from given force constants (6 atoms): 2 s on 4 vCPUs (AMD EPYC).", "phonopy, phonon density of states from given force constants (6 atoms): 2 s on 4 vCPUs (AMD EPYC).", "phonopy, phonon dispersion from given force constants (6 atoms): 2 s on 4 vCPUs (AMD EPYC).", "Together these used 157 vCPU-hours."]}}